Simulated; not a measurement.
{"formula": "TiSe2", "space_group": "P-3m1", "property": "relaxed structure and ground state", "method": {"name": "PBE", "program": "dft", "in_general": "The crystal is relaxed with density functional theory in a plane-wave PAW code, using PBE, a GGA functional, with spin. DFT starts from a learned potential's guess (PET-MAD or PET-OMat) where that lies near the starting structure, and from the starting structure too where the guess goes far. A few collinear magnetic orders are tried wherever a moment survives, and the relaxation keeps the starting symmetry unless such an order lowers it. All this is at 0 K, for perfectly ordered crystals, without zero-point energy, spin–orbit coupling, a Hubbard U or long-range dispersion forces."}, "values": {"volume_Å3_per_atom": 24.35, "density_g_per_cm3": 4.68, "formation_energy_eV_per_atom": -1.125, "band_gap_eV": 0.0, "magnetic_order": "none"}, "structure": {"cell": {"a": 3.541, "c": 6.729}, "sites": [["Ti", "1a", 0, 0, 0], ["Se", "2d", "1/3", "2/3", 0.2301]], "relaxed_in": "PBE", "starting_structure": "a measured one from the Crystallography Open Database", "before_relaxation": {"space_group": "P-3m1", "cell": {"a": 3.548, "c": 5.998}, "sites": [["Ti", "1a", 0, 0, 0], ["Se", "2d", "1/3", "2/3", 0.25]]}}, "measured": ["Measured at an unlisted temperature: a = 3.548 Å and c = 5.998 Å (Angewandte Chemie (German Edition) 60, 68, 1948; COD 1537860). The relaxed volume is 11.8% larger. In the measured cell, the relaxed fractional coordinates put every atom within 0.12 Å of its measured place."], "notes_on_the_results": {"notes": ["Relaxed TiSe₂: space group P-3m1, 3 atoms in the primitive cell, 24.35 Å³ per atom, 4.68 g/cm³", "Neighbours: Ti has 6 Se at 2.56 Å [TiSe₆ octahedron]. Se has 3 Ti at 2.56 Å. The shortest Ti–Ti distance is 3.54 Å.", "The strongest bonds, judged by their lengths, form layers, and the shortest contact between those is Se–Se at 4.17 Å.", "Formation energy: −1.125 eV per atom, from hcp Ti (space group P6_3/mmc) and trigonal Se (space group P3_121).", "Magnetism: no moments. No lower state came from starting with parallel spins.", "Band gap (PBE): none, as the valence and conduction bands overlap, by at least 0.55 eV. The density of states at the Fermi level, averaged over about 0.1 eV, is 0.30 per eV per atom."]}, "run_times": {"this_calculation": ["PBE single point, 4 runs (3 atoms): from 1 s (576 k-points, light settings) to 5 s (576 k-points, spin-polarised, light settings) on 4 vCPUs (AMD EPYC), summing to 14 s.", "PBE relaxation, 2 runs (3 atoms): 14 s (576 k-points, 8 steps) and 25 s (648 k-points, 12 steps) on 4 vCPUs (AMD EPYC).", "PBE relaxation (3 atoms, 3,610 k-points, 8 steps): 23 s on 16 vCPUs (AMD EPYC).", "PBE single point with band energies, 3 runs (3 atoms, 726 k-points): from 3 s (bands at 20 k-points) to 11 s (bands at 1,124 k-points) on 4 vCPUs (AMD EPYC), summing to 19 s.", "Together these used 11 vCPU-minutes."]}}